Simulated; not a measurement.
{"formula": "Cs3Bi2Br9", "space_group": "P-3m1", "property": "relaxed structure and ground state", "method": {"name": "r²SCAN", "program": "ABINIT 10.8.3", "in_general": "The crystal is relaxed with density functional theory in ABINIT, a plane-wave PAW code, using r²SCAN, a meta-GGA functional, with spin. DFT starts from a learned potential's guess (PET-MAD or PET-OMat) where that lies near the starting structure, and from the starting structure too where the guess goes far. A few collinear magnetic orders are tried wherever a moment survives, and the relaxation keeps the starting symmetry unless such an order lowers it. All this is at 0 K, for perfectly ordered crystals, without zero-point energy, spin–orbit coupling, a Hubbard U or long-range dispersion forces. ABINIT's PAW files are the JTH set, which was made with PBE.", "caveats": ["Spin–orbit coupling, which is left out, may narrow this gap. In our tests on 266 insulators with bismuth, pooled over methods from PBE and r²SCAN to hybrids and G₀W₀, it took 0.45 eV off the gap in the median, and up to 1.7."]}, "structure": {"cell": {"a": 8.04, "c": 9.943}, "sites": [["Cs", "1a", 0, 0, 0], ["Cs", "2d", "1/3", "2/3", 0.3373], ["Bi", "2d", "1/3", "2/3", 0.8104], ["Br", "3e", 0.5, 0, 0], ["Br", "6i", 0.1672, 0.8328, 0.6626]], "relaxed_in": "r²SCAN", "starting_structure": "a measured one from the Crystallography Open Database", "before_relaxation": {"space_group": "P-3m1", "cell": {"a": 7.972, "c": 9.867}, "sites": [["Cs", "1a", 0, 0, 0], ["Cs", "2d", "1/3", "2/3", 0.3331], ["Bi", "2d", "1/3", "2/3", 0.8082], ["Br", "3e", 0.5, 0, 0], ["Br", "6i", 0.1676, 0.8324, 0.6606]]}}, "values": {"volume_Å3_per_atom": 39.75, "density_g_per_cm3": 4.58, "formation_energy_eV_per_atom": -1.427, "band_gap_eV": 2.88, "least_direct_gap_eV": 2.88, "magnetic_order": "none"}, "measured": ["Measured at an unlisted temperature: a = 7.972 Å and c = 9.867 Å (Lazarini, Acta Crystallographica B 33, 2961, 1977; COD 2106376). The relaxed volume is 2.5% larger. In the measured cell, the relaxed fractional coordinates put every atom within 0.05 Å of its measured place."], "notes_on_the_results": {"notes": ["Relaxed Cs₃Bi₂Br₉: space group P-3m1, 14 atoms in the primitive cell, 39.75 Å³ per atom, 4.58 g/cm³", "Neighbours: Cs1 has 12 Br (6 at 4.02 and 6 at 4.08 Å) [CsBr₁₂ cuboctahedron]. Cs2 has 12 Br (3 at 3.98, 6 at 4.02 and 3 at 4.08 Å) [CsBr₁₂ cuboctahedron]. Bi has 6 Br (3 at 2.74 and 3 at 2.99 Å) [BiBr₆ octahedron, angles 84 to 94°]. Br1 has 2 Bi at 2.99 Å (180° apart) and 4 Cs (2 at 4.02 and 2 at 4.08 Å). Br2 has 1 Bi at 2.74 Å and 4 Cs (1 at 3.98, 2 at 4.02 and 1 at 4.08 Å).", "Formation energy: −1.427 eV per atom, from bcc Cs (space group Im-3m), rhombohedral Bi (space group R-3m) and solid Br₂ (space group Cmce).", "Magnetism: no moments survive from a start with parallel spins.", "Band gap (r²SCAN): 2.88 eV, direct, at Γ. The valence bands are as high at a point near k = (0.09, 0.07, 0), to within 0.01 eV. Spin–orbit coupling, which is left out, may narrow this gap. In our tests on 266 insulators with bismuth, pooled over methods from PBE and r²SCAN to hybrids and G₀W₀, it took 0.45 eV off the gap in the median, and up to 1.7. Here k is in the reciprocal axes of the conventional cell."]}, "run_times": {"this_calculation": ["ABINIT, r²SCAN single point (14 atoms, 18 k-points, spin-polarised, light settings): 11 min on 16 vCPUs (AMD EPYC).", "The learned potential PET-OMat, finite-difference Hessian to precondition DFT's relaxation, 2 runs (14 atoms): 9 to 11 s each on 4 vCPUs.", "ABINIT, r²SCAN relaxation, 2 runs (14 atoms, 3 steps): 16 min (18 k-points) and 20 min (36 k-points) on 16 vCPUs (AMD EPYC).", "ABINIT, r²SCAN single point with band energies, 2 runs (14 atoms, 18 k-points): 4.4 min (bands at 5 k-points) and 17 min (bands at 97 k-points) on 16 vCPUs (AMD EPYC).", "Together these used 18 vCPU-hours."]}}